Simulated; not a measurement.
{"formula": "UO2F2", "space_group": "R-3m", "property": "Seebeck coefficient against doping and temperature", "of": {"carriers": "electrons"}, "method": {"name": "Boltzmann equation at a constant relaxation time, on r²SCAN's bands with spin–orbit coupling and without rVV10", "program": "The DFT code and BoltzTraP2 26.3.1", "known_error": "In our only tests with gaps over 1 eV in r²SCAN, on three oxides and TiCoSb, whose gaps reach 2.2 eV, it fell short of all 14 measured coefficients, typically by a third."}, "notes": ["BoltzTraP2 interpolated the bands from 72 k-points that symmetry leaves distinct, and misses further points near the edges by about 1 meV.", "Each mass is that of one parabolic band with as many electrons and the same conductivity or Seebeck coefficient.", "While one sign of carrier conducts, the coefficient depends on how the relaxation time changes with energy, and not on its length. The second set of values has scattering in proportion to the density of states, which in doped crystals missed measurements by more, nearly always falling short, and sometimes had the wrong sign.", "Doping only moves the Fermi level in the static crystal's bands, which is crude at 10²¹ per cm³. Phonon drag and polarons are left out, and whether the crystal can be so doped or so heated isn't calculated.", "The remaining notes are on the crystal's structure and ground state.", "Where empty 5f levels set the gap, that in r²SCAN+rVV10 can be far narrower than a hybrid functional's, and we haven't tested it against measurement.", "With spin–orbit coupling a gap in r²SCAN+rVV10 is usually too narrow, so it needn't be nearer the real one than the gap without."], "caution": "Some of these results are doubtful; see the notes after them.", "values": {"net_doping_per_cm3": [1e+18, 1e+19, 1e+20, 1e+21], "seebeck_coefficient_microvolt_per_K": {"300 K": [-835, -637, -438, -238], "600 K": [-865, -666, -468, -267], "900 K": [-882, -684, -485, -285]}, "seebeck_coefficient_with_scattering_by_density_of_states_microvolt_per_K": {"300 K": [-829, -631, -432, -231], "600 K": [-857, -659, -460, -259], "900 K": [-877, -678, -480, -280]}, "seebeck_coefficient_by_axis_microvolt_per_K": {"a": {"300 K": [-835, -637, -438, -238], "600 K": [-865, -666, -468, -267], "900 K": [-882, -684, -485, -285]}, "c": {"300 K": [-774, -576, -379, -192], "600 K": [-973, -775, -578, -388], "900 K": [-1011, -812, -614, -416]}}, "conductivity_over_relaxation_time_1e18_per_ohm_m_s": {"300 K": [0.0016, 0.016, 0.16, 1.6], "600 K": [0.0013, 0.013, 0.12, 1.2], "900 K": [0.00092, 0.0092, 0.092, 0.89]}, "conductivity_over_relaxation_time_by_axis_1e18_per_ohm_m_s": {"a": {"300 K": [0.0024, 0.024, 0.24, 2.4], "600 K": [0.0019, 0.019, 0.19, 1.8], "900 K": [0.0014, 0.014, 0.14, 1.3]}, "c": {"300 K": [1e-07, 1e-06, 9.9e-06, 8.2e-05], "600 K": [9.4e-08, 9.4e-07, 9.4e-06, 9.4e-05], "900 K": [1.2e-07, 1.2e-06, 1.2e-05, 0.00013]}}, "fermi_level_above_the_conduction_band_bottom_eV": {"300 K": [-0.2, -0.14, -0.08, -0.02], "600 K": [-0.44, -0.32, -0.2, -0.08], "900 K": [-0.7, -0.52, -0.34, -0.16]}, "conductivity_mass_in_electron_masses": {"300 K": [17, 17, 17, 17], "600 K": [23, 23, 23, 23], "900 K": [31, 31, 31, 32]}, "seebeck_mass_in_electron_masses": {"300 K": [14, 14, 14, 13], "600 K": [8.9, 8.9, 8.8, 8.4], "900 K": [6.8, 6.8, 6.7, 6.5]}, "highest_power_factor_over_relaxation_time_1e10_W_per_m_K2_s": {"300 K": 9.1, "600 K": 8.7, "900 K": 7.2}, "doping_at_that_power_factor_per_cm3": {"300 K": 1e+21, "600 K": 1e+21, "900 K": 1e+21}, "seebeck_coefficient_at_that_power_factor_microvolt_per_K": {"300 K": -238, "600 K": -267, "900 K": -285}, "gap_of_these_bands_eV": 2.17}, "structure": {"cell": {"a": 4.208, "c": 14.994}, "sites": [["U", "3a", 0, 0, 0], ["O", "6c", 0, 0, 0.1166], ["F", "6c", 0, 0, 0.3361]], "relaxed_in": "r²SCAN+rVV10", "starting_structure": "a calculated one from the Materials Project"}, "ground_state": {"method": "r²SCAN+rVV10", "program": "dft", "energy_above_hull_meV_per_atom": 0, "magnetic_order": "none"}, "notes_on_the_results": {"notes": ["The electrons are so heavy that they may hop rather than move in bands, which the calculation assumes.", "The bands have a gap of 2.17 eV, against a gap of 2.72 eV without spin–orbit coupling. r²SCAN puts empty f bands too low and filled ones too high, so these results would be unreliable if the narrow f bands of U lay near a band edge, which this calculation doesn't tell.", "Within 0.3 eV of their bottom, the conduction bands have minima at Γ (one valley) and at the zone-boundary point k = (0, 0, 1.5) (one valley, 0.20 eV higher). Here k is in the reciprocal axes of the conventional cell. Valleys with a barrier of under 15 meV between them count as one.", "The electrons are so heavy that their band is probably the f band of U, so these values are unreliable.", "The values without an axis are for grains of all orientations side by side. It can conduct under 5% as well along c as it does at best, so the coefficient there is of little use.", "The highest power factor is sought among the dopings of 10¹⁷ to 10²¹ per cm³ that give the coefficient the carriers' own sign, and leave the Fermi level within 0.5 eV of the gap. At 300, 600 and 900 K it is still rising at one of those limits.", "The remaining notes are on the crystal's structure and ground state.", "Learned potentials relaxed some other structures of this formula and put them higher, and DFT didn't calculate them, so one may still be lower."]}, "run_times": {"this_property": ["r²SCAN single point, 2 runs (5 atoms): 4 s (196 k-points) and 7 s (675 k-points) on 4 vCPUs (AMD EPYC).", "r²SCAN single point with band energies, 2 runs (5 atoms, 196 k-points): 4 s (bands at 11 k-points) and 7 s (bands at 91 k-points) on 4 vCPUs (AMD EPYC).", "r²SCAN+SOC single point with band energies (5 atoms, 196 k-points, bands at 72 k-points): 7 s on 16 vCPUs (Intel Xeon).", "r²SCAN+SOC single point with band energies (5 atoms, 196 k-points, bands at 32 k-points): 15 s on 4 vCPUs (Intel Xeon).", "BoltzTraP2, band interpolation and Boltzmann transport (5 atoms, 6 bands, 72 irreducible k-points): 8 s on 4 vCPUs (AMD EPYC).", "BoltzTraP2, band interpolation and search for valleys (5 atoms, 6 bands, 72 irreducible k-points): 3 s on 4 vCPUs (AMD EPYC).", "Together these used 5.1 vCPU-minutes."]}}